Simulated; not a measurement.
{"material": "amorphous SiO₂/largely crystalline HfO₂ with an oxide layer of 50% Be and 50% Mg", "family": "dipole layers between amorphous silica and largely crystalline hafnia", "design": {"dopant": "Mg", "codopant": "Be", "share": 50}, "added_cations_1e14_per_cm2": {"Be": 3.63, "Mg": 3.63}, "method": "Learned potentials made this structure. NEP89 quenched the two films, and PET-MAD relaxed them, and then, with every mass set to 25 u, melted the middle of the stack at 5000 K, held it at 3200 K for 4.5 ps, cooled it to 1400 K in 9 ps and then to 100 K, and relaxed it. r²SCAN at 500 eV (PAW, Γ point, dipole correction) then relaxed it for up to 12 steps, towards 0.12 eV/Å. Atoms tagged 0 stayed where the potentials put them, and those tagged 2 moved as one body. The undoped stacks' and crystalline oxides' values were calculated beforehand in the DFT code, with the same PAW files. A threshold shift is the vacuum step of a blank, which is the same stack with a layer of HfO₂, less this stack's.", "check_against_measurements": "This method missed its check: for six elements, differences between mean shifts were 0.32 V off, where 0.25 was allowed and predicting no change gives 0.44. That supports a large change's direction, and not its size. The other quantities are unchecked. No measured shift was compared for Be.", "limits": "There is no silicon channel, gate metal or fixed charge, and the layer was put at the interface by hand. The potentials have no explicit long-range electrostatics. PET-MAD's energies favour large dipoles more than r²SCAN's do, so it probably exaggerates differences between layers. The slab's free faces can set its gap. The melt's height is fixed by an assumed volume for each oxide, which the added thickness mostly repeats.", "note": "This is one small glass. Its step scatters from glass to glass by 0.6 to 1.2 V, depending on the layer, so only the mean of many is a prediction. A state's shares are as the DFT code divides it among the atoms, and another division would give other shares.", "zero_of_the_shifts": "The blank only adds HfO₂ to HfO₂, which should shift nothing, yet its vacuum step lies 0.26 ± 0.05 V from that of the stack with no layer, for an unknown cause. So the zero of these shifts is unsure by about that much, and those from the blank were mostly more negative than the measured ones. This layer's mean shift is negative from the blank and positive from the stack with no layer, so the calculation doesn't show which way it moves a threshold.", "threshold_shift_of_all_cells_V": {"mean": -0.134, "standard_error": 0.073, "cells": 125, "mean_from_the_stack_with_no_layer": 0.137}, "r2SCAN": {"vacuum_step_hafnia_less_silica_eV": -1.505, "slab_gap_eV": 3.878, "highest_filled_state_shares": {"O": 0.95, "Si": 0.0, "Hf": 0.03, "Mg": 0.02, "Be": 0.0}, "lowest_empty_state_shares": {"O": 0.4, "Si": 0.0, "Hf": 0.6, "Mg": 0.0, "Be": 0.0}, "threshold_shift_V": 0.09, "largest_force_left_eV_per_angstrom": 0.084, "dopants": {"Be": {"effective_coordination_number": 3.04, "oxygen_bond_angstrom": 1.572, "share_of_its_oxygens_on_Si": 0.36, "share_of_its_oxygens_on_Hf": 0.73}, "Mg": {"effective_coordination_number": 4.63, "oxygen_bond_angstrom": 2.048, "share_of_its_oxygens_on_Si": 0.29, "share_of_its_oxygens_on_Hf": 0.76}}, "Si_O_Si_bridges": 40, "oxygens_on_one_Si": 16, "O_O_bonds": 0}, "structure_from_the_learned_potentials": {"cell_angstrom": [10.5, 10.5, 28.0], "elements": "O O O O O Si Si O Si Si Si O Si Si O O O Si O Si Si O O Si Si Si O O O O O Si O O O O O O O O Si O O O Si O O O O O O O O Si O O O Si Si O Si Si Si O Si O Si O O O O O Hf O O O Hf O Hf O O O O O O O Hf O O O Hf Hf O O O O Hf O O O O O O Hf Hf O Hf O Hf O O Hf O O Hf Hf O O Hf O Hf O Hf O Hf O Hf O O Hf O Hf O O Hf O O O O O O O Hf Hf O O Mg Mg Be O Mg Be Mg O Be O O O O Be", "tags": "1010110000001111001011010011000100110011101000010101110010110100101101102112222212121122122122212121111111122221112221122112111222121212212112111111111111111111", "positions_angstrom": [[8.933, 6.916, 11.755], [6.463, 9.793, 5.319], [7.45, 4.682, 12.263], [7.145, 3.904, 5.7], [6.7, 3.646, 16.518], [9.181, 0.984, 9.007], [5.062, 9.721, 6.157], [4.737, 3.018, 6.243], [2.286, 0.317, 6.237], [1.471, 7.931, 7.506], [6.609, 5.971, 8.592], [3.157, 4.156, 7.973], [10.224, 7.617, 12.42], [8.107, 5.603, 11.185], [1.348, 7.968, 9.122], [3.84, 5.08, 13.758], [5.326, 6.929, 8.218], [5.747, 4.28, 6.435], [1.128, 7.326, 11.622], [3.699, 2.698, 7.433], [9.268, 0.126, 11.707], [4.907, 1.99, 11.351], [3.79, 0.089, 5.601], [6.652, 7.116, 15.013], [8.681, 3.822, 6.268], [6.807, 9.943, 8.586], [10.018, 9.282, 12.345], [3.552, 8.077, 10.592], [4.597, 8.189, 6.047], [6.177, 4.528, 7.986], [0.676, 4.201, 8.612], [3.867, 1.806, 10.126], [8.748, 3.639, 7.888], [8.982, 10.395, 5.38], [1.506, 5.555, 15.754], [6.9, 6.08, 10.159], [1.889, 9.407, 6.948], [8.011, 6.479, 7.872], [9.654, 2.313, 9.795], [7.558, 0.858, 8.872], [2.189, 4.248, 9.273], [4.516, 2.015, 8.652], [3.279, 7.798, 13.803], [9.978, 0.842, 7.596], [9.97, 1.032, 5.98], [5.452, 10.163, 7.696], [8.366, 7.775, 5.557], [2.613, 2.917, 10.18], [2.732, 6.909, 7.253], [7.771, 0.51, 12.205], [0.962, 0.732, 5.373], [10.346, 1.163, 12.364], [3.518, 0.188, 10.135], [2.132, 7.251, 10.347], [9.45, 2.54, 5.621], [2.49, 1.681, 7.11], [7.542, 5.747, 15.203], [7.912, 9.303, 5.898], [4.462, 9.452, 10.666], [5.999, 9.411, 9.972], [9.066, 6.73, 6.612], [7.957, 4.258, 15.678], [4.341, 6.862, 6.908], [4.889, 5.607, 6.003], [0.685, 2.087, 17.706], [9.337, 5.275, 5.93], [9.706, 3.804, 9.17], [1.172, 8.866, 16.039], [0.046, 7.358, 6.942], [2.422, 5.661, 10.055], [9.234, 4.867, 10.252], [7.828, 9.237, 7.532], [9.656, 9.325, 21.141], [1.719, 6.108, 18.565], [6.895, 8.995, 18.183], [0.268, 0.576, 20.861], [6.987, 7.575, 22.232], [5.836, 2.325, 22.671], [4.396, 2.324, 21.152], [3.028, 9.317, 22.614], [6.898, 6.134, 18.471], [0.584, 5.826, 22.677], [9.878, 1.83, 18.631], [5.836, 5.829, 22.671], [5.662, 7.646, 16.233], [4.119, 6.011, 19.021], [6.988, 4.076, 22.237], [3.026, 5.82, 22.625], [3.274, 2.071, 15.152], [0.269, 4.074, 20.864], [9.653, 2.326, 21.144], [1.898, 0.108, 15.66], [2.991, 0.574, 20.666], [5.516, 4.074, 20.855], [3.027, 2.316, 22.63], [7.61, 8.451, 14.963], [9.654, 5.826, 21.14], [0.471, 2.023, 16.098], [0.584, 2.323, 22.681], [4.017, 2.439, 18.99], [5.626, 0.918, 17.33], [1.246, 3.606, 18.007], [10.427, 7.422, 13.988], [5.926, 1.062, 12.803], [0.227, 5.696, 17.337], [9.062, 4.398, 16.916], [10.167, 2.173, 14.201], [5.518, 7.572, 20.846], [4.399, 5.822, 21.151], [2.994, 7.562, 20.665], [8.275, 2.329, 22.609], [8.41, 7.665, 18.548], [4.668, 9.779, 12.293], [5.72, 0.426, 14.717], [1.736, 7.571, 22.25], [1.734, 4.07, 22.257], [8.244, 4.075, 20.652], [10.418, 0.137, 14.596], [5.182, 2.287, 15.794], [8.244, 0.58, 20.652], [6.985, 0.576, 22.235], [9.418, 5.724, 19.049], [8.137, 0.613, 18.469], [8.275, 9.326, 22.602], [7.759, 4.316, 18.567], [7.343, 2.406, 18.832], [3.814, 0.417, 18.293], [2.991, 4.063, 20.673], [0.585, 9.323, 22.678], [4.401, 9.322, 21.143], [5.801, 2.795, 13.913], [1.736, 0.572, 22.253], [3.91, 3.979, 16.634], [0.272, 7.576, 20.856], [3.163, 4.199, 18.456], [5.836, 9.325, 22.664], [8.276, 5.829, 22.604], [9.353, 9.405, 19.053], [8.246, 7.573, 20.649], [4.264, 9.148, 19.045], [3.66, 10.083, 16.477], [5.514, 0.576, 20.85], [2.605, 4.033, 14.883], [6.372, 9.705, 16.218], [9.475, 10.334, 10.123], [8.587, 3.283, 14.584], [1.682, 7.393, 14.864], [9.673, 8.789, 15.418], [0.631, 10.319, 13.22], [8.149, 0.112, 16.544], [5.843, 4.678, 13.245], [4.21, 6.624, 13.739], [5.403, 7.498, 18.309], [9.597, 7.308, 16.958], [3.378, 9.22, 13.247], [5.757, 6.712, 13.725], [1.106, 3.372, 13.787], [1.847, 0.93, 17.81], [2.168, 10.15, 13.587], [2.791, 6.887, 19.26]]}, "structure_after_r2SCAN": {"cell_angstrom": [10.5, 10.5, 28.0], "elements": "O O O O O Si Si O Si Si Si O Si Si O O O Si O Si Si O O Si Si Si O O O O O Si O O O O O O O O Si O O O Si O O O O O O O O Si O O O Si Si O Si Si Si O Si O Si O O O O O Hf O O O Hf O Hf O O O O O O O Hf O O O Hf Hf O O O O Hf O O O O O O Hf Hf O Hf O Hf O O Hf O O Hf Hf O O Hf O Hf O Hf O Hf O Hf O O Hf O Hf O O Hf O O O O O O O Hf Hf O O Mg Mg Be O Mg Be Mg O Be O O O O Be", "tags": "1010110000001111001011010011000100110011101000010101110010110100101101102112222212121122122122212121111111122221112221122112111222121212212112111111111111111111", "positions_angstrom": [[8.94, 6.796, 11.824], [6.463, 9.793, 5.319], [7.542, 4.458, 12.133], [7.145, 3.904, 5.7], [7.038, 3.309, 16.462], [9.21, 0.96, 9.02], [5.062, 9.721, 6.157], [4.737, 3.018, 6.243], [2.286, 0.317, 6.237], [1.471, 7.931, 7.506], [6.609, 5.971, 8.592], [3.157, 4.156, 7.973], [10.292, 7.454, 12.402], [8.134, 5.522, 11.154], [1.362, 7.949, 9.122], [4.038, 4.831, 13.62], [5.326, 6.929, 8.218], [5.747, 4.28, 6.435], [1.171, 7.171, 11.581], [3.699, 2.698, 7.433], [9.426, -0.022, 11.66], [4.985, 1.9, 11.351], [3.79, 0.089, 5.601], [6.944, 6.79, 14.918], [8.681, 3.822, 6.268], [6.807, 9.943, 8.586], [10.128, 9.11, 12.276], [3.567, 8.045, 10.565], [4.597, 8.189, 6.047], [6.177, 4.528, 7.986], [0.676, 4.201, 8.612], [3.91, 1.777, 10.14], [8.748, 3.639, 7.888], [8.982, 10.395, 5.38], [1.818, 5.255, 15.622], [6.916, 6.052, 10.163], [1.889, 9.407, 6.948], [8.011, 6.479, 7.872], [9.666, 2.3, 9.802], [7.583, 0.834, 8.918], [2.197, 4.212, 9.273], [4.516, 2.015, 8.652], [3.524, 7.548, 13.728], [9.978, 0.842, 7.596], [9.97, 1.032, 5.98], [5.452, 10.163, 7.696], [8.366, 7.775, 5.557], [2.648, 2.89, 10.19], [2.732, 6.909, 7.253], [7.928, 0.36, 12.146], [0.962, 0.732, 5.373], [10.548, 0.962, 12.313], [3.555, 0.155, 10.137], [2.167, 7.197, 10.312], [9.45, 2.54, 5.621], [2.49, 1.681, 7.11], [7.842, 5.442, 15.137], [7.912, 9.303, 5.898], [4.491, 9.404, 10.631], [6.024, 9.368, 9.948], [9.066, 6.73, 6.612], [8.253, 3.952, 15.591], [4.341, 6.862, 6.908], [4.889, 5.607, 6.003], [1.033, 1.753, 17.66], [9.337, 5.275, 5.93], [9.717, 3.783, 9.157], [1.457, 8.588, 15.966], [0.046, 7.358, 6.942], [2.488, 5.624, 10.02], [9.287, 4.898, 10.192], [7.828, 9.237, 7.532], [10.104, 8.926, 21.029], [2.15, 5.751, 18.439], [7.297, 8.614, 18.085], [0.717, 0.176, 20.75], [7.436, 7.176, 22.12], [6.285, 1.926, 22.559], [4.845, 1.924, 21.04], [3.476, 8.918, 22.502], [7.311, 5.74, 18.395], [1.032, 5.427, 22.565], [10.247, 1.525, 18.626], [6.285, 5.43, 22.559], [5.989, 7.322, 16.163], [4.548, 5.617, 18.914], [7.437, 3.677, 22.125], [3.475, 5.421, 22.513], [3.561, 1.746, 15.137], [0.718, 3.674, 20.753], [10.102, 1.926, 21.032], [2.176, -0.176, 15.59], [3.439, 0.175, 20.554], [5.965, 3.674, 20.743], [3.476, 1.917, 22.518], [7.891, 8.126, 14.829], [10.103, 5.426, 21.028], [0.742, 1.658, 16.071], [1.033, 1.924, 22.569], [4.411, 2.062, 18.851], [5.987, 0.523, 17.255], [1.624, 3.27, 17.896], [10.602, 7.243, 13.946], [6.078, 0.864, 12.741], [0.609, 5.339, 17.249], [9.417, 4.061, 16.779], [10.423, 1.887, 14.174], [5.966, 7.172, 20.734], [4.848, 5.422, 21.039], [3.442, 7.162, 20.554], [8.724, 1.93, 22.497], [8.806, 7.287, 18.448], [4.784, 9.65, 12.251], [6.068, 0.153, 14.642], [2.185, 7.172, 22.139], [2.183, 3.671, 22.145], [8.693, 3.676, 20.54], [10.65, -0.143, 14.528], [5.483, 1.964, 15.77], [8.692, 0.18, 20.54], [7.433, 0.177, 22.123], [9.842, 5.329, 18.947], [8.497, 0.223, 18.39], [8.724, 8.927, 22.49], [8.167, 3.919, 18.473], [7.708, 2.011, 18.728], [4.156, 0.03, 18.201], [3.44, 3.664, 20.561], [1.034, 8.924, 22.566], [4.85, 8.923, 21.031], [5.988, 2.552, 13.884], [2.185, 0.172, 22.141], [4.262, 3.69, 16.519], [0.721, 7.177, 20.745], [3.548, 3.836, 18.359], [6.285, 8.926, 22.553], [8.725, 5.43, 22.492], [9.764, 9.016, 18.944], [8.695, 7.174, 20.538], [4.67, 8.755, 18.924], [3.954, 9.774, 16.372], [5.963, 0.176, 20.738], [2.914, 3.732, 14.791], [6.712, 9.368, 16.118], [9.592, 10.273, 10.062], [8.823, 2.985, 14.458], [1.892, 7.118, 14.746], [9.931, 8.572, 15.402], [0.823, 10.062, 13.151], [8.536, -0.296, 16.458], [5.957, 4.376, 13.108], [4.444, 6.368, 13.661], [5.812, 7.112, 18.206], [9.978, 6.944, 16.861], [3.564, 8.967, 13.162], [5.994, 6.397, 13.672], [1.394, 3.045, 13.764], [2.179, 0.596, 17.77], [2.357, 9.88, 13.489], [3.237, 6.508, 19.142]]}, "run_times": ["melt and quench of 2 cells with the learned potential PET-MAD, 64 runs (160 atoms): 2,148 to 7,943 s each on 4 vCPUs (AMD EPYC, Intel Xeon).", "r²SCAN relaxation, 126 runs (160 atoms): 101 to 791 s each on 16 vCPUs (AMD EPYC, Intel Xeon).", "HSE06 single point, 4 runs (160 atoms): 426 to 880 s each on 16 vCPUs (AMD EPYC, Intel Xeon)."]}